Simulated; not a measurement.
{"formula": "TiO", "space_group": "Pmm2", "property": "a calculation that gave no result", "of": {"calculation": "the spins' linear response", "settings": {"transition": "Néel", "functional": "r2SCAN"}}, "method": {"name": "the spins' linear response, for the crystal as relaxed in r²SCAN+U (U = 1.4 eV on Ti)", "program": "dft"}, "notes": ["The remaining notes are on the crystal's structure and ground state.", "r²SCAN+U can choose the wrong magnetic order, or give one to a crystal that really has none.", "A U can give moments to a compound with one d electron that really has none, as it does the metal SrVO₃, and VO₂, whose ions really pair."], "caution": "The crystal's structure or ground state is in some doubt; see the notes after the results.", "structure": {"cell": {"a": 3.003, "b": 6.55, "c": 3.817}, "sites": [["Ti", "1a", 0, 0, 0], ["Ti", "2h", 0.5, 0.2771, 0.4714], ["O", "1b", 0, 0.5, 0.4697], ["O", "2h", 0.5, 0.2121, 0.9695]], "relaxed_in": "r²SCAN+U (U = 1.4 eV on Ti)", "starting_structure": "a calculated one from the Open Quantum Materials Database"}, "ground_state": {"method": "r²SCAN+U", "program": "dft", "energy_above_hull_meV_per_atom": 75, "magnetic_order": "antiferromagnetic"}, "notes_on_the_results": {"notes": ["The calculation in r²SCAN gave no ordering temperature. The response leaves out the U with which the crystal was relaxed. In this calculation the moments die, so there is nothing to couple.", "The remaining notes are on the crystal's structure and ground state.", "Another structure of this formula, one from the Materials Project in space group P-62m, lies 63 meV per atom below the crystal.", "The lowest calculated mixture of competing phases rests on the fitted energy of Ti, with which that metal's compounds are usually off by 0.1 eV for each of its atoms, and seldom by over 0.3. Alloys and other metal-rich compounds of Ti are left out in r²SCAN+U, and one of them might lower the mixture.", "The crystal comes out as a metal with its U, which suits insulators: a U favours moments, and an order of charges or orbitals that would open a gap can be missed."]}, "run_times": {"this_calculation": ["r²SCAN single point (12 atoms, 90 k-points, spin-polarised, light settings): 3.6 min on 4 vCPUs (Intel Xeon)."]}}